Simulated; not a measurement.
{"formula": "BaMo(PO4)2", "space_group": "C2/m", "property": "orbital make-up of the electronic states", "method": {"name": "r²SCAN+U (U = 2.7 eV on Mo), with Löwdin's projections of the states", "program": "our DFT code", "known_error": "In our tests on eleven compounds of Cr to Ni, VASP's U, which acts on other orbitals than our DFT code's, gave the d states 1 to 9 points more of the valence edge, in one made the lowest empty state another band's, and moved the d states' centre up by up to 0.4 eV and the anion's p down by up to 0.6 in the five where those were compared, while another choice of orbitals often changes a share by 10 to 60% of itself."}, "notes": ["Our DFT code projects the states on free atoms' orbitals, made orthogonal by Löwdin's method, and our own script averages over energy, so counts and shares are approximate.", "A shell's centre is the mean energy of the middle 80% of its filled states, over all its element's atoms, and its marks are the means around their 10% and 90% points. Its count includes its share of the bonds, so a formally empty shell has one too.", "What a shell has below the lowest energy that is counted, as in the 2s bands of N, O and F, is left out, so its count can be short.", "Energies are from the valence-band top, and states are counted down to −12 eV, or −17 for Ba 5p. A shell may have gaps between its marks, so its centre is a mean and needn't be a level. Weight in a distant band can pull a mark far out, and the centre too.", "The U lowers the filled states of the shell that it acts on and raises the empty ones, so these figures depend on its size.", "The shares of the highest filled and the lowest empty state are means over any states that are degenerate with them. Those within 0.3 eV can differ, since a flatter band nearby can outweigh that state.", "The rest of the states lies in shells that aren't named, such as most elements' outer s, or in no orbital, as between the atoms. Most metals' empty p shells aren't projected on, so their neighbours' counts and shares take in part of that weight.", "The empty d shell of Ba is projected on for the shares, and not for the counts.", "The d shell of Ba is wide enough to take in part of the neighbours' states, so its weight in the filled states can be too high.", "These states are calculated without spin–orbit coupling, which would split Ba 5p.", "The remaining notes are on the crystal's structure and ground state.", "The gap in r²SCAN+U may be too narrow, but a U on Mo or W can also open a gap in a crystal that is really a metal.", "r²SCAN+U can choose the wrong magnetic order, or give one to a crystal that really has none."], "caution": "The crystal's structure or ground state is in some doubt; see the notes after the results.", "structure": {"cell": {"a": 8.18, "b": 5.314, "c": 7.854, "beta": 95.15}, "sites": [["Ba", "2a", 0, 0, 0], ["Mo", "2c", 0, 0, 0.5], ["P", "4i", 0.3725, 0, 0.7104], ["O", "4i", 0.2378, 0, 0.5592], ["O", "4i", 0.3125, 0, 0.8868], ["O", "8j", 0.0218, 0.2619, 0.3102]], "relaxed_in": "r²SCAN+U (U = 2.7 eV on Mo)", "starting_structure": "a measured one from the Crystallography Open Database"}, "values": {"filled_shells": {"Ba 5p": {"electrons_per_atom": 6.0, "centre_eV": -11.31, "lower_mark_eV": -11.4, "upper_mark_eV": -10.3}, "Mo 4d": {"electrons_per_atom": 3.7, "centre_eV": -3.89, "lower_mark_eV": -8.1, "upper_mark_eV": -0.2}, "P 3p": {"electrons_per_atom": 1.0, "centre_eV": -6.1, "lower_mark_eV": -7.6, "upper_mark_eV": -3.3}, "O 2p": {"electrons_per_atom": 5.0, "centre_eV": -3.91, "lower_mark_eV": -7.5, "upper_mark_eV": -1.7}}, "shares_within_0.3_eV_of_the_valence_band_top_percent": {"Mo 4d": 48, "O 2p": 46, "P 3p": 1, "Ba 5d": 1, "the rest": 4}, "shares_within_0.3_eV_of_the_conduction_band_bottom_percent": {"Mo 4d": 70, "O 2p": 24, "P 3p": 2, "the rest": 4}, "shares_of_the_highest_filled_state_percent": {"O 2p": 48, "Mo 4d": 47, "the rest": 3}, "shares_of_the_lowest_empty_state_percent": {"Mo 4d": 73, "O 2p": 20, "P 3p": 3, "the rest": 4}}, "ground_state": {"method": "r²SCAN+U", "program": "our DFT code", "energy_above_hull_meV_per_atom": 0, "magnetic_order": "antiferromagnetic"}, "notes_on_the_results": {"notes": ["The highest energy at which Ba 5p holds most of the states is −11.20 eV, and the next band begins 1.45 eV above that.", "The remaining notes are on the crystal's structure and ground state.", "The electrons with a U may settle in several states, and this is the lowest that a search found in this cell."]}, "run_times": {"this_property": ["Our DFT code, r²SCAN+U single point with density of states, 2 runs (24 atoms, 96 k-points, 588-point k-mesh for the density of states, spin-polarised): 60 to 78 s each on 16 vCPUs (AMD EPYC).", "Of these, the runs added for the analysis of the shells used 16 vCPU-minutes.", "Of these, the runs added for the analysis of the band edges used 21 vCPU-minutes."]}}